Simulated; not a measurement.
{"title": "Al (adatom) + Ge (top layer) → Al (top layer) + Ge (adatom), on Ge(001)-2×1, with its path", "sort": "an adatom's exchange into the top layer", "process": "epitaxy on Ge from the vapour, or its doping, pretreatment or contamination", "equation": "Al (adatom) + Ge (top layer) → Al (top layer) + Ge (adatom)", "surface": "Ge(001)-2×1: rows of dimers, eight to a cell. It is clean. Before the step it holds one adatom, in the lowest place that was found outside the top layer. The displaced atom ends wherever the lowest path that was found leaves it, which needn't be its own lowest place.", "series": [{"series": "an adatom's exchange into the top layer, as the dopant changes (crystal: Ge; face: (001)-2×1; cover: none)", "what_changes": "the dopant", "here": "Al"}, {"series": "an adatom's exchange into the top layer, as the crystal changes (dopant: Al; face: (001)-2×1; cover: none)", "what_changes": "the crystal", "here": "Ge"}], "method": {"slab": "The slab has 7 atomic layers, and was built at the bulk's r²SCAN+rVV10 lattice constants. Its lowest two layers are held, as is the underside's ending of H. The top's reconstruction and cover were chosen, and weren't tested against others. For this record DFT relaxed all but the 64 held atoms of the slab's 145 (AlGe₁₁₂H₃₂), in a periodic cell of 16.00 by 16.00 Å at 90° (2.56 nm²) that is 25 Å high.", "dft": "Plane-wave PAW DFT in our DFT code, with a cutoff of 510 eV (around which the plane waves fade out), the single k-point (0.25, 0.25), Gaussian smearing of 0.02 eV and a dipole correction. Structures were converged on r²SCAN+rVV10's own forces, to 0.03 eV/Å unless a doubt says otherwise, by our optimiser, in which a learned potential only chooses the next point. Each energy is then a single point with a search for lower electronic states, magnetic ones included. The values in HSE06-D3(BJ), rev-vdW-DF2 and RPBE are such single points on r²SCAN+rVV10's structures, and not those methods' own minima or saddles. RPBE has no dispersion term, so can put a state that dispersion binds, as it does a large adsorbed molecule, far too high.", "search": "Paths were searched with the potential PET-MAD (PET-MAD-S 1.6, learned from r²SCAN without spin), with D3(BJ) added. It relaxed 32 chains of images to 8 given ends, and found 31 paths, repeats included. DFT's path ran on past the finished exchange, to an end that was little or no lower, and that tail is left out. 5 of the lowest paths were then tried in DFT. The record gives one that runs downhill from the gas if there is one, and otherwise the lowest, preferring those without side reactions. Each saddle has a negative curvature in DFT, and was followed down on both sides. A lower path, or another reaction altogether, may exist.", "zero_point_terms": "They are harmonic, from the vibrations of 6 atoms at and around the reacting bonds, with all the others held. Each is for r²SCAN+rVV10's own states, and needn't suit a method whose value is between others.", "warnings": "The optimiser's points go through the program's interface for dynamics, which can warn of a trajectory's energy whenever the search jumps to an unrelated structure. A real change of electronic state at a given structure shows against its single point, and is then listed as a doubt."}, "known_errors": ["This sort of step hasn't been checked against measurements. Where 17 of our saddles' energies from the gas were set against experiments, mostly for small molecules on silicon and metals, r²SCAN+rVV10 was off by 0.38 eV on average (70% of their mean size), and too low in 16. On the same structures the error was 0.30 eV (55%) in rev-vdW-DF2, 0.28 eV (51%) in RPBE.", "In 94 random steps of this kind, a second search with two to four times the tries found a path more than 0.1 eV lower, or one with no barrier, in 6, where barriers averaged 1.0 eV. Six slower ones hadn't ended, and neither search can find a mechanism that wasn't among its routes.", "On our structures, mostly of non-metals, VASP's single points repeated 133 of r²SCAN+rVV10's barriers to 0.008 eV on average (1% of their mean size), and 159 reaction energies to 0.012 eV (1%). A finer k-mesh moved such values by under 0.01 eV on average (under 1%), and by 0.17 eV at most.", "Energies are electronic ones, extrapolated to no smearing, with no zero-point, thermal or entropy terms and no spin–orbit coupling. They hold for this slab and coverage, and the slab's size wasn't varied for this case."], "reacting_bonds": {"site_and_mechanism": "the Al adatom takes a top Ge atom's place, and pushes it out onto the surface"}, "outcome": "4 saddles were found on the path.", "values": [{"quantity": "barrier", "definition": "The energy of saddle 2 less that of the surface before the step. It's the path's largest rise from a minimum to a later saddle.", "eV": {"r²SCAN+rVV10": 0.58, "HSE06-D3(BJ)": 0.62, "rev-vdW-DF2": 0.45, "RPBE": 0.41}, "agreement": "The slab's 3 methods with dispersion span 0.17 eV, or 29% of r²SCAN+rVV10's value.", "zero_point_term_to_add_eV": {"r²SCAN+rVV10": -0.01}}, {"quantity": "reverse barrier", "definition": "The energy of saddle 2 less that of the path's end. It's the largest such rise on the way back from the path's end.", "eV": {"r²SCAN+rVV10": 0.51, "HSE06-D3(BJ)": 0.59, "rev-vdW-DF2": 0.39, "RPBE": 0.45}, "agreement": "The slab's 3 methods with dispersion span 0.20 eV, or 39% of r²SCAN+rVV10's value.", "zero_point_term_to_add_eV": {"r²SCAN+rVV10": -0.01}}, {"quantity": "reaction energy", "definition": "The energy of the path's end less that of the surface before the step. It's negative where the step releases energy. The product is the minimum in which this path ends, and may not be the lowest.", "eV": {"r²SCAN+rVV10": 0.07, "HSE06-D3(BJ)": 0.03, "rev-vdW-DF2": 0.06, "RPBE": -0.05}, "agreement": "The slab's 3 methods with dispersion agree on the sign, and span 0.04 eV. RPBE, without dispersion, has the opposite sign to r²SCAN+rVV10.", "zero_point_term_to_add_eV": {"r²SCAN+rVV10": 0.0}}, {"quantity": "reaction energy to the lowest product found", "definition": "The same equation's energy, to the lowest product found, which DFT relaxed from a like state that this or another case had reached on the same face. This case's series take this value. In it Ge11 is bonded to Ge12, Ge8 and Ge24; Al145 is bonded to Ge23, Ge27 and Ge12.", "eV": {"r²SCAN+rVV10": -0.14, "HSE06-D3(BJ)": -0.16, "rev-vdW-DF2": -0.14, "RPBE": -0.17}, "agreement": "The slab's 3 methods with dispersion agree on the sign, and span 0.02 eV, or 14% of r²SCAN+rVV10's value. RPBE, without dispersion, has the same sign as r²SCAN+rVV10."}], "rate_constants": {"about": "log₁₀ of rates in s⁻¹ over one saddle at one site, by harmonic transition-state theory. Each takes its method's energies, and r²SCAN+rVV10's quantum vibrations of the atoms that the zero-point terms cover, with those under 50 cm⁻¹ raised to that. The spread is that of the methods with dispersion. It isn't the whole error, since tunnelling, other paths, anharmonic motion and the other atoms' entropy are left out. None is given where a barrier is too low for the theory, or from a molecule that the method binds by under 3kT. They haven't been checked against measurements, and aren't rates of growth or etching.", "tables": [{"of": "From the surface before the step over saddle 2.", "rates": [{"celsius": 300, "log10_per_second": {"r²SCAN+rVV10": 7.7, "HSE06-D3(BJ)": 7.4, "rev-vdW-DF2": 8.9, "RPBE": 9.3}, "spread_in_decades": 1.5}, {"celsius": 400, "log10_per_second": {"r²SCAN+rVV10": 8.5, "HSE06-D3(BJ)": 8.2, "rev-vdW-DF2": 9.5, "RPBE": 9.8}, "spread_in_decades": 1.3}, {"celsius": 500, "log10_per_second": {"r²SCAN+rVV10": 9.1, "HSE06-D3(BJ)": 8.8, "rev-vdW-DF2": 9.9, "RPBE": 10.2}, "spread_in_decades": 1.1}]}, {"of": "Backwards from the path's end over saddle 2.", "rates": [{"celsius": 300, "log10_per_second": {"r²SCAN+rVV10": 8.2, "HSE06-D3(BJ)": 7.5, "rev-vdW-DF2": 9.2, "RPBE": 8.7}, "spread_in_decades": 1.7}, {"celsius": 400, "log10_per_second": {"r²SCAN+rVV10": 8.9, "HSE06-D3(BJ)": 8.2, "rev-vdW-DF2": 9.8, "RPBE": 9.3}, "spread_in_decades": 1.6}, {"celsius": 500, "log10_per_second": {"r²SCAN+rVV10": 9.4, "HSE06-D3(BJ)": 8.8, "rev-vdW-DF2": 10.1, "RPBE": 9.8}, "spread_in_decades": 1.3}]}]}, "states": {"about": "All of these are r²SCAN+rVV10's, unless a key names another method. An atom's number is its place in the cell, and a bonded neighbour is any atom within about 1.3 times the sum of the covalent radii, which at a saddle can be a mere contact. Energies count from the surface before the step, with any arriving gas far away. An imaginary wavenumber is from DFT's curvature along a direction that the optimiser's model gave, so its size is a lower limit. Bader's charges are left out where their basins were doubtful, and on a slab with covalent bonds between like atoms, where their signs can mislead. Löwdin's are on another scale, and are too positive by the electrons that their orbitals miss, as their mean shows. Atoms' moments are Hirshfeld's. A slab's gap and edges are those of the whole thin slab at its k-points, surface states and underside included, so they aren't the material's own. Those points omit Γ, so they can overstate even the slab's gap, and serve only to compare states. The dipole is the whole cell's, and is positive where its positive end is on top.", "in_order": [{"state": "the surface before the step", "is": "a minimum", "energy_eV": 0.0, "bonded_neighbours_Å": {"Ge11": "Ge27 2.49, Ge23 2.49, Ge12 2.63, Al145 2.50", "Al145": "Ge11 2.50, Ge7 2.50, Ge23 2.83"}, "loewdin_charges_e": {"Ge11": -0.04, "Al145": 0.34, "mean of all atoms": 0.03}, "moments_muB": {"cell": 1.0, "Ge8": 0.53}, "gap_eV": {"r²SCAN+rVV10": 0.53, "HSE06-D3(BJ)": 0.85}, "band_edges_from_the_vacuum_eV": {"r²SCAN+rVV10": {"highest_filled": -4.85, "lowest_empty": -4.32}, "HSE06-D3(BJ)": {"highest_filled": -4.92, "lowest_empty": -4.06}}, "dipole_e_Å": 0.0}, {"state": "the path's start", "is": "a minimum", "energy_eV": 0.0}, {"state": "saddle 1", "is": "a saddle", "energy_eV": 0.22, "imaginary_wavenumber_per_cm": 54, "bonded_neighbours_Å": {"Ge11": "Ge23 2.44, Ge27 2.45, Ge12 2.69, Al145 2.46", "Al145": "Ge11 2.46, Ge7 2.64, Ge12 2.73"}, "loewdin_charges_e": {"Ge11": -0.07, "Al145": 0.3, "mean of all atoms": 0.03}, "moments_muB": {"cell": 1.0, "Ge8": 0.36}, "gap_eV": {"r²SCAN+rVV10": 0.32, "HSE06-D3(BJ)": 0.49}, "dipole_e_Å": -0.03, "other_bonds_since_the_reactants": "Ge12–Al145 formed"}, {"state": "intermediate 1", "is": "a minimum", "energy_eV": 0.19, "other_bonds_since_the_reactants": "Ge12–Al145 formed"}, {"state": "saddle 2", "is": "a saddle", "energy_eV": 0.58, "imaginary_wavenumber_per_cm": 100, "bonded_neighbours_Å": {"Ge11": "Al145 2.43, Ge27 2.47, Ge23 2.54", "Al145": "Ge11 2.43, Ge12 2.61, Ge7 2.62, Ge23 2.74"}, "loewdin_charges_e": {"Ge11": -0.09, "Al145": 0.31, "mean of all atoms": 0.03}, "moments_muB": {"cell": 1.0, "Ge11": 0.37, "Al145": 0.11}, "gap_eV": {"r²SCAN+rVV10": 0.27, "HSE06-D3(BJ)": 0.47}, "dipole_e_Å": -0.05, "other_bonds_since_the_reactants": "Ge12–Al145 formed, and Ge11–Ge12 parted"}, {"state": "intermediate 2", "is": "a minimum", "energy_eV": 0.51, "other_bonds_since_the_reactants": "Ge12–Al145 formed, and Ge11–Ge12 parted"}, {"state": "saddle 3", "is": "a saddle", "energy_eV": 0.51, "imaginary_wavenumber_per_cm": 39, "bonded_neighbours_Å": {"Ge11": "Al145 2.43, Ge27 2.50, Ge23 2.60", "Al145": "Ge11 2.43, Ge12 2.56, Ge23 2.68, Ge7 2.92"}, "loewdin_charges_e": {"Ge11": -0.09, "Al145": 0.38, "mean of all atoms": 0.03}, "moments_muB": {"cell": 1.0, "Ge11": 0.31, "Ge12": 0.22, "Al145": 0.11}, "gap_eV": {"r²SCAN+rVV10": 0.47, "HSE06-D3(BJ)": 0.74}, "dipole_e_Å": -0.08, "other_bonds_since_the_reactants": "Ge12–Al145 formed, and Ge11–Ge12 parted"}, {"state": "intermediate 3", "is": "a minimum", "energy_eV": 0.15, "other_bonds_since_the_reactants": "Ge12–Al145 and Ge27–Al145 formed, and Ge7–Al145 and Ge11–Ge12 parted"}, {"state": "saddle 4", "is": "a saddle", "energy_eV": 0.56, "imaginary_wavenumber_per_cm": 77, "bonded_neighbours_Å": {"Ge11": "Al145 2.47, Ge23 2.50", "Al145": "Ge11 2.47, Ge12 2.52, Ge27 2.54, Ge23 2.79"}, "loewdin_charges_e": {"Ge11": 0.12, "Al145": 0.27, "mean of all atoms": 0.03}, "moments_muB": {"cell": 1.0, "Ge11": 0.44, "Al145": 0.13}, "gap_eV": {"r²SCAN+rVV10": 0.58, "HSE06-D3(BJ)": 0.84}, "dipole_e_Å": -0.12, "other_bonds_since_the_reactants": "Ge12–Al145 and Ge27–Al145 formed, and Ge7–Al145, Ge11–Ge12 and Ge11–Ge27 parted"}, {"state": "the path's end", "is": "a minimum", "energy_eV": 0.07, "bonded_neighbours_Å": {"Ge11": "Ge7 2.49, Ge23 2.59, Al145 2.61", "Al145": "Ge27 2.51, Ge12 2.59, Ge23 2.60, Ge11 2.61"}, "loewdin_charges_e": {"Ge11": 0.03, "Al145": 0.25, "mean of all atoms": 0.03}, "moments_muB": {"cell": 1.0, "Ge11": 0.49}, "gap_eV": {"r²SCAN+rVV10": 0.48, "HSE06-D3(BJ)": 0.8}, "dipole_e_Å": -0.09, "other_bonds_since_the_reactants": "Ge7–Ge11, Ge12–Al145 and Ge27–Al145 formed, and Ge7–Al145, Ge11–Ge12 and Ge11–Ge27 parted"}]}, "structures": {"about": "Positions in Å of the reacting groups and the atoms that hold them, with the vacuum along +z. The slab is periodic in its plane, so two bonded atoms may be printed a cell apart. The minima and saddles are r²SCAN+rVV10's.", "the path's start": "Ge7 8.83 4.08 15.27; Ge11 8.86 7.98 15.22; Ge12 11.42 7.96 15.79; Ge23 8.16 6.02 13.84; Ge27 8.09 10.10 14.17; Al145 8.20 6.05 16.67", "saddle 1": "Ge7 8.79 4.17 15.45; Ge11 8.62 8.02 15.20; Ge12 11.27 7.83 15.62; Ge23 8.12 6.01 13.91; Ge27 8.07 10.16 14.13; Al145 9.33 6.35 16.85", "saddle 2": "Ge7 8.76 4.17 15.58; Ge11 7.77 8.03 15.53; Ge12 11.86 7.74 15.81; Ge23 8.12 6.06 13.98; Ge27 8.04 10.07 14.17; Al145 9.57 6.57 16.25", "saddle 3": "Ge7 8.74 4.21 15.66; Ge11 7.39 8.01 15.54; Ge12 11.97 7.78 15.82; Ge23 8.07 6.03 13.99; Ge27 8.03 10.01 14.19; Al145 9.55 6.99 16.02", "saddle 4": "Ge7 8.57 4.02 15.71; Ge11 7.27 7.03 16.04; Ge12 11.77 8.02 15.84; Ge23 8.09 5.83 14.00; Ge27 8.07 10.03 14.23; Al145 9.35 8.04 15.14", "the path's end": "Ge7 8.77 3.98 15.38; Ge11 7.80 5.98 16.50; Ge12 11.61 8.02 15.85; Ge23 8.05 5.89 13.92; Ge27 8.11 9.95 14.24; Al145 9.10 7.87 15.25"}, "run_times": ["relaxations with the learned potential PET-MAD and D3(BJ), 5 runs (145 atoms): 50 to 229 s each on 8 vCPUs (AMD EPYC, Intel Xeon).", "a run of our DFT code that needed more memory, 17 runs (145 atoms): 371 to 1,434 s each on 16 vCPUs (AMD EPYC, Intel Xeon).", "r²SCAN+rVV10 relaxation in our DFT code, with the learned potential PET-MAD choosing the steps, 10 runs (145 atoms): 318 to 677 s each on 32 vCPUs (AMD EPYC, Intel Xeon).", "r²SCAN+rVV10 single point in our DFT code, with a search for lower electronic states, 20 runs (145 atoms): 335 to 1,213 s each on 16 vCPUs (AMD EPYC, Intel Xeon).", "search for the step's paths with the learned potential PET-MAD and D3(BJ) (145 atoms): 4,226 s on 16 vCPUs (Intel Xeon).", "r²SCAN+rVV10 search for saddles and their ends in our DFT code, with the learned potential PET-MAD choosing the steps (145 atoms): 32,705 s on 32 vCPUs (Intel Xeon).", "r²SCAN+rVV10 relaxation in our DFT code, with the learned potential PET-MAD choosing the steps (145 atoms): 351 s on 16 vCPUs (AMD EPYC).", "rev-vdW-DF2 single point in our DFT code, with a search for lower electronic states, 2 runs (145 atoms): 286 to 463 s each on 16 vCPUs (AMD EPYC, AMD EPYC 9755).", "RPBE single point in our DFT code, with a search for lower electronic states, 2 runs (145 atoms): 208 to 586 s each on 16 vCPUs (AMD EPYC, AMD EPYC 9755).", "HSE06-D3(BJ) single point in our DFT code, with a search for lower electronic states (145 atoms): 44 s on one H100.", "HSE06-D3(BJ) single point in our DFT code, with a search for lower electronic states (145 atoms): 32 s on one H200.", "rev-vdW-DF2 single points on 5 structures in our DFT code, with a search for lower electronic states (145 atoms): 1,403 s on 16 vCPUs (AMD EPYC).", "RPBE single points on 5 structures in our DFT code, with a search for lower electronic states (145 atoms): 1,341 s on 16 vCPUs (AMD EPYC).", "HSE06-D3(BJ) single points on 5 structures in our DFT code, with a search for lower electronic states (145 atoms): 175 s on one H200.", "r²SCAN+rVV10 force constants by finite differences in our DFT code, 6 runs (145 atoms): 872 to 1,842 s each on 32 vCPUs (AMD EPYC, Intel Xeon)."]}